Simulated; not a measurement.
{"formula": "Y4N3", "space_group": "R-3m", "property": "surface energy and work function", "of": {"face": "(0 1 -1 11)", "termination": "Y, with N at 0.11 Å beneath it as cut"}, "method": {"name": "r²SCAN+rVV10 on a slab", "program": "dft", "known_error": "In our r²SCAN tests, work functions were 0.2 eV too low on average and up to 0.7 (37 faces of 16 crystals), and five elements' mean surface energies within 21% of measurement; compounds' are untested."}, "notes": ["The surface stress is rough: in our test on one face of a metal, it went from 0.8 to 1.9 N/m with the mesh and the thickness.", "Layers, chains or molecules can stay where the learned potential left them, with forces under the limit, so the outer atoms' moves are unsure.", "The cut breaks 25.2 Y–Y (3.38 to 3.48 Å) and 10.8 Y–N (2.34 to 2.53 Å) bonds per nm², for the two new faces together.", "The slab is bare and stoichiometric. A learned potential (PET-OMat) chose its cut and starting positions, from which r²SCAN+rVV10 relaxed it. A reconstruction may have been missed, and no other thickness was tried."], "structure": {"cell": {"a": 3.479, "c": 34.479}, "sites": [["Y", "6c", 0, 0, 0.1189], ["Y", "6c", 0, 0, 0.3727], ["N", "3a", 0, 0, 0], ["N", "6c", 0, 0, 0.2495]], "relaxed_in": "r²SCAN+rVV10", "starting_structure": "a calculated one, made by putting other elements into a structure from the Materials Project or the Crystallography Open Database and relaxing it with the learned potential PET-OMat", "slab": {"atoms": 35, "thickness_A": 10.9, "surface_cell": {"a": 3.48, "b": 16.04, "gamma": 83.8}}}, "values": {"surface_energy_J_per_m2": 1.35, "work_function_eV": 2.57, "tensile_surface_stress_averaged_over_directions_N_per_m": 2.0, "outer_atoms_move_out_from_slab_middle_A": {"Y": 0.02}}, "ground_state": {"method": "r²SCAN+rVV10", "program": "dft", "energy_above_hull_meV_per_atom": 20, "magnetic_order": "none"}, "run_times": {"this_property": ["The learned potential PET-OMat, first guess at the structure, which DFT may not use (7 atoms): 13 s on 4 vCPUs (Intel Xeon).", "The learned potential PET-OMat, screening and relaxations of candidate slabs, 2 runs (at most 112 atoms): 48 s (1 face) and 3.5 min (14 faces) on 16 vCPUs (AMD EPYC).", "r²SCAN+rVV10 relaxation in a fixed cell (7 atoms, 121 k-points, cell with vacuum, 5 steps): 8 s on 4 vCPUs (AMD EPYC 9R45).", "r²SCAN+rVV10 relaxation in a fixed cell (35 atoms, 33 k-points, cell with vacuum, 6 steps): 55 s on 16 vCPUs (AMD EPYC).", "r²SCAN+rVV10 single point, 2 runs (7 atoms): 6 s (256 k-points, cell with vacuum) and 49 s (1,536 k-points) on 4 vCPUs.", "r²SCAN+rVV10 single point (35 atoms, 64 k-points, cell with vacuum): 59 s on 16 vCPUs (AMD EPYC).", "r²SCAN+rVV10 single point (7 atoms, 1,920 k-points): 4 s on one H100 GPU.", "Together these used 1.7 vCPU-hours and 4 s of an H100.", "These runs were for 2 cuts of its faces together."]}}